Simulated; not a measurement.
{"formula": "MnSO4·H2O", "space_group": "C2/c", "property": "electric field gradients and quadrupole couplings", "method": {"name": "r²SCAN+U (U = 1.7 eV on Mn)", "program": "dft", "known_error": "In our tests on 74 crystals, none a known magnet or with a U, 83 quadrupole couplings lay typically 10% from the measured ones, but small ones can be far off, and in four salts with nearly degenerate d orbitals Fe's Mössbauer splittings were mostly 1.6 to 3 times too large."}, "notes": ["The gradients are for atoms at rest. Vzz is the tensor's principal value of largest size. A coupling is the size of eQVzz/h, for the isotope's tabulated quadrupole moment Q (Stone, IAEA, INDC(NDS)-0833, 2021). A site's number counts its element's sites in the structure's order.", "The gradients are those of the magnetic state, whose order, uneven filling of the orbitals or slight distortion can give a site a gradient or an asymmetry that the structure's symmetry forbids. Where it makes a site's atoms differ, the largest is given. An NQR line leaves out the hyperfine field of that order, which would split it.", "Our tests had no ²H. Where water or a CH₃, NH₃ or NH₄ group turns, a measured coupling is an average, and can be far smaller.", "The remaining notes are on the crystal's structure and ground state.", "In our tests on oxides of divalent Mn or Ni, the gap in r²SCAN with a U was mostly too narrow, by up to 1.8 eV.", "r²SCAN+U can choose the wrong magnetic order, or give one to a crystal that really has none."], "caution": "Some of these results are doubtful; see the notes after them.", "structure": {"cell": {"a": 6.924, "b": 7.915, "c": 7.806, "beta": 115.56}, "sites": [["Mn", "4c", 0.25, 0.25, 0], ["H", "8f", 0.09, 0.0341, 0.7111], ["S", "4e", 0, 0.4107, 0.25], ["O", "4e", 0, 0.8935, 0.25], ["O", "8f", 0.0186, 0.3047, 0.1032], ["O", "8f", 0.193, 0.4791, 0.8365]], "relaxed_in": "r²SCAN+U (U = 1.7 eV on Mn)", "starting_structure": "a measured one from the Crystallography Open Database"}, "values": {"sites": {"Mn": {"Vzz_1e21_V_per_m2": 3.19, "asymmetry": 0.15, "Vzz_axis": "towards a neighbouring O", "isotope": "55Mn", "quadrupole_coupling_size_MHz": 25.5, "highest_NQR_line_MHz": 7.6}, "H": {"Vzz_1e21_V_per_m2": 3.22, "asymmetry": 0.08, "isotope": "2H", "quadrupole_coupling_size_MHz": 0.222, "highest_NQR_line_MHz": 0.171}, "S": {"Vzz_1e21_V_per_m2": -1.07, "asymmetry": 0.88, "isotope": "33S", "quadrupole_coupling_size_MHz": 1.8, "highest_NQR_line_MHz": 1.01}, "O1": {"Vzz_1e21_V_per_m2": -10.6, "asymmetry": 0.97, "isotope": "17O", "quadrupole_coupling_size_MHz": 6.54, "highest_NQR_line_MHz": 1.74}, "O2": {"Vzz_1e21_V_per_m2": 14.1, "asymmetry": 0.1, "isotope": "17O", "quadrupole_coupling_size_MHz": 8.7, "highest_NQR_line_MHz": 2.61}, "O3": {"Vzz_1e21_V_per_m2": 14.0, "asymmetry": 0.22, "isotope": "17O", "quadrupole_coupling_size_MHz": 8.68, "highest_NQR_line_MHz": 2.58}}}, "ground_state": {"method": "r²SCAN+U", "program": "dft", "energy_above_hull_meV_per_atom": 0, "magnetic_order": "antiferromagnetic"}, "notes_on_the_results": {"notes": ["By Löwdin's projections, Mn's d orbitals hold 5.19 electrons, and dxy + dx²−y² − (dxz + dyz)/2 − dz² is +0.02, with z along the axis of Vzz. These counts move charge from anions to cations, so they compare only between sites with like neighbours, and to about 0.03 electron. A positive imbalance makes Vzz more positive, but uneven p orbitals, which aren't counted, often outweigh it.", "Where the asymmetry is near 1, Vzz's sign and axis say little."]}, "run_times": {"this_property": ["r²SCAN+U single point with electric field gradients (36 atoms, 120 k-points, spin-polarised): 27 s on 16 vCPUs (AMD EPYC).", "r²SCAN+U single point (36 atoms, 120 k-points, spin-polarised): 31 s on 16 vCPUs (AMD EPYC).", "Together these used 15 vCPU-minutes."]}}